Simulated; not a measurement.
{"formula": "K6AgBr5", "space_group": "C2/m", "property": "electric field gradients and quadrupole couplings", "method": {"name": "r²SCAN+rVV10", "program": "dft", "known_error": "In our tests on 74 crystals, 83 quadrupole couplings of various elements lay typically 10% from the measured ones, and within 25% four times in five, though small ones can be far off."}, "notes": ["The gradients are for atoms at rest. Vzz is the tensor's principal value of largest size. A coupling is the size of eQVzz/h, for the isotope's tabulated quadrupole moment Q (Stone, IAEA, INDC(NDS)-0833, 2021). A site's number counts its element's sites in the structure's order.", "The remaining notes are on the crystal's structure and ground state.", "r²SCAN+rVV10 puts Cu's and Ag's filled d levels too high, so such a compound's gap is typically 1 to 2 eV too narrow, and can close."], "caution": "Some of these results are doubtful; see the notes after them.", "structure": {"cell": {"a": 8.071, "b": 13.977, "c": 8.068, "beta": 109.48}, "sites": [["K", "4i", 0.2561, 0, 0.7464], ["K", "8j", 0.245, 0.3296, 0.7463], ["Ag", "2a", 0, 0, 0], ["Br", "2d", 0, 0.5, 0.5], ["Br", "4g", 0, 0.3332, 0], ["Br", "4h", 0, 0.1647, 0.5]], "relaxed_in": "r²SCAN+rVV10", "starting_structure": "a calculated one from the Alexandria database"}, "values": {"sites": {"K1": {"Vzz_1e21_V_per_m2": 0.107, "asymmetry": 0.97, "isotope": "39K", "quadrupole_coupling_size_MHz": 0.156, "highest_NQR_line_MHz": 0.09}, "K2": {"Vzz_1e21_V_per_m2": 0.115, "asymmetry": 0.53, "isotope": "39K", "quadrupole_coupling_size_MHz": 0.168, "highest_NQR_line_MHz": 0.088}, "Ag": {"Vzz_1e21_V_per_m2": -0.067, "asymmetry": 0.06}, "Br1": {"Vzz_1e21_V_per_m2": 0.79, "asymmetry": 0.6, "Vzz_axis": "along b", "isotope": "79Br", "quadrupole_coupling_size_MHz": 5.9, "highest_NQR_line_MHz": 3.12}, "Br2": {"Vzz_1e21_V_per_m2": 0.41, "asymmetry": 0.04, "Vzz_axis": "at 51° to its shortest bond (to K)", "isotope": "79Br", "quadrupole_coupling_size_MHz": 3.05, "highest_NQR_line_MHz": 1.53}, "Br3": {"Vzz_1e21_V_per_m2": 0.47, "asymmetry": 0.1, "Vzz_axis": "at 71° to its shortest bond (to K)", "isotope": "79Br", "quadrupole_coupling_size_MHz": 3.48, "highest_NQR_line_MHz": 1.74}}}, "ground_state": {"method": "r²SCAN+rVV10", "program": "dft", "energy_above_hull_meV_per_atom": 59, "magnetic_order": "none"}, "notes_on_the_results": {"notes": ["By Löwdin's projections, Br1's p orbital along the axis of Vzz holds 1.93 electrons, and the two across it 1.93 each on average; Br2's p orbital along the axis of Vzz holds 1.93 electrons, and the two across it 1.93 each on average; Br3's p orbital along the axis of Vzz holds 1.93 electrons, and the two across it 1.93 each on average. These counts move charge from anions to cations, so they compare only between sites with like neighbours, and to about 0.03 electron. In our tests an imbalance of under 0.2 electron followed the gradient poorly.", "Where the asymmetry is near 1, Vzz's sign and axis say little."]}, "run_times": {"this_property": ["r²SCAN+rVV10 single point with electric field gradients (12 atoms, 96 k-points): 11 s on 16 vCPUs (Intel Xeon).", "r²SCAN+rVV10 single point (12 atoms, 96 k-points): 12 s on 16 vCPUs (Intel Xeon).", "Together these used 6.1 vCPU-minutes."]}}